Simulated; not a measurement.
{"formula": "Bi2SbAs", "space_group": "R-3m", "property": "band gap", "method": {"name": "HSE06, without phonons or spin–orbit coupling, but for the values that name the coupling", "program": "dft", "known_error": "In our tests HSE06 closed several narrow gaps, of up to 0.3 eV, and an optical one of 0.75 eV. A zero can also be false where the real crystal has a lower symmetry."}, "caution": "The crystal's structure or ground state is in some doubt; see the notes after the results.", "structure": {"cell": {"a": 4.344, "c": 21.266}, "sites": [["Bi", "6c", 0, 0, 0.2447], ["Sb", "3a", 0, 0, 0], ["As", "3b", 0, 0, 0.5]], "relaxed_in": "r²SCAN+rVV10", "starting_structure": "a calculated one from the Alexandria database"}, "values": {"band_gap_eV": 0.0, "band_gap_with_spin_orbit_eV": 0.0}, "ground_state": {"method": "r²SCAN+rVV10", "program": "dft", "energy_above_hull_meV_per_atom": 67, "band_gap_eV": 0.0, "band_gap_with_spin_orbit_eV": 0.0, "magnetic_order": "none"}, "notes_on_the_results": {"notes": ["The valence and conduction bands overlap, by at least 0.14 eV.", "When HSE06 is made self-consistent with spin–orbit coupling, any gap is still under 0.05 eV.", "The remaining notes are on the crystal's structure and ground state.", "The ground state's bands, in r²SCAN+rVV10, touch or overlap only slightly, and that functional can close a real gap."]}, "run_times": {"this_property": ["HSE06 single point with band energies (4 atoms, 108 k-points, bands at 8 k-points): 17 s on 16 vCPUs (AMD EPYC).", "HSE06+SOC single point with band energies (4 atoms, 108 k-points, bands at 3 k-points): 93 s on 16 vCPUs (AMD EPYC).", "Together these used 29 vCPU-minutes."]}}